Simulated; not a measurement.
{"material": "amorphous MgO on InGaAs₂", "family": "amorphous insulators on silicon, germanium and other cubic channels", "design": {"channel": "InGaAs2", "host": "Mg", "guest": null, "share": 0.5, "nitrogen": 0}, "what": "one periodic stack of amorphous MgO and InGaAs₂(001), with two interfaces", "formula": "Ga24In24Mg91As40O103", "method": "A stack is periodic, with two abrupt interfaces on InGaAs₂(001), and has no native oxide, interlayer, hydrogen or fixed charge. Both of the channel's faces end in Ga and In. The insulator has just enough extra anions to take the electrons of the faces' cut bonds. The channel is an unstrained, ordered cell of eight atoms, and not a random alloy. The insulator was melted and quenched between the faces by the learned potential PET-MAD, with every mass set to 25 u, under restraints that keep the channel whole, its back bonds free of anions, the anions apart and the film unpolarised. Then r²SCAN relaxed it for up to about eight steps at one k-point, with the channel's inner planes held, and lined up the two sides by the potentials at their atoms. The insulator's edges are medians over 6 cells of the glass alone, which PET-MAD quenched and r²SCAN relaxed. They are from PBE0 with 1/ε∞ of exact exchange, in one snapshot of PET-MAD's zero-point and 300 K vibrations. The channel's edges are HSE06's at r²SCAN's lattice, with the valence edge raised as spin–orbit coupling raises r²SCAN's. The code is our DFT code, but for the channel's lattice and spin–orbit shift and the glass's ε∞, which are VASP's.", "check_against_measurements": {"summary": "This method failed its check, against internal photoemission from one group on 12 channels and photoemission from seven groups on silicon. Between channels, a change in the insulator's conduction edge over the channel's valence edge was 0.68 eV off (root mean square), where 0.5 was allowed and predicting no change gives 0.70. A change of insulator was 0.69 eV off for electrons, against 0.64, and 0.87 for holes, against 0.92. Without silica, both were about twice as far off as predicting no change. Against internal photoemission, the conduction edges of insulators other than silica lay 0.5 eV too low on silicon, on average, and 0.5 eV too high on germanium. Barriers for holes were 0.7 eV too high on average, and Al₂O₃'s and HfO₂'s on silicon 0.9 to 2.3 eV too high. Nine of the alloy channels weren't compared, SiGe among them. The channel's gap, which the barrier for electrons subtracts, is unchecked, as are the density, the permittivity and the bonds.", "properties": {}}, "caveats": ["The potential feels no long-range field, and it sets where the ions near the interface end up, and so the interface's dipole. Melting eight pairs again in r²SCAN moved their mean barriers by up to 0.7 eV, and the standard errors leave that out.", "A stack has a gap if r²SCAN gives it over 0.3 eV at its one k-point. The others are averaged in, and the mean is unsound if they are the majority.", "By our own rule, a cell is partly crystallised if its cations' strongest Bragg peak is over half a perfect crystal's. Glassy ones have 0.15 to 0.4 of it, and some lie between.", "The hybrid's gaps of these glasses can miss those of real films by about 2 eV either way. Silica's is 9.9 eV against a measured 8.9 (Afanas'ev and Stesmans, 2000)."], "this_stack": {"electron_barrier_ev": 1.982, "hole_barrier_ev": 3.158, "r2scan_gap_at_one_k_point_ev": 1.464}, "mean_of_all_stacks": {"electron_barrier_ev": 2.218, "hole_barrier_ev": 2.922, "percent_with_a_gap": 100.0}, "partly_crystallised": false, "strongest_bragg_peak_of_the_cations": 0.379, "mean_atom_of_the_channel_faces": {"bonds_to_insulator_anions": 2.062, "bonds_to_insulator_cations": 0.5, "bonds_along_the_face": 0.0, "share_with_under_four_bonds": 0.0}, "largest_force_left_ev_angstrom": 0.073, "quench_ps": 14.4, "structure_from_learned_potential": {"lattice_angstrom": [[11.782, 0.0, 0.0], [0.0, 11.782, 0.0], [0.0, 0.0, 33.236]], "sites_fractional": [["Ga", 0.9939, 0.0208, 0.4346], ["In", 0.2867, 0.2497, 0.4611], ["Ga", 0.0146, 0.4822, 0.4432], ["In", 0.2727, 0.7986, 0.4465], ["Ga", 0.509, 0.9911, 0.4325], ["In", 0.7621, 0.3226, 0.4435], ["Ga", 0.4832, 0.5028, 0.4459], ["In", 0.7971, 0.78, 0.4491], ["As", 0.1287, 0.3515, 0.4032], ["As", 0.3921, 0.1379, 0.4], ["As", 0.1154, 0.8845, 0.399], ["As", 0.3736, 0.6358, 0.4026], ["As", 0.6051, 0.396, 0.3971], ["As", 0.8658, 0.1505, 0.3992], ["As", 0.6299, 0.8562, 0.3987], ["As", 0.9044, 0.6318, 0.4024], ["Ga", 0.0042, 0.2546, 0.3547], ["In", 0.2561, 0.0097, 0.3554], ["Ga", 0.0052, 0.7533, 0.3542], ["In", 0.2448, 0.4958, 0.3573], ["Ga", 0.5022, 0.2551, 0.3537], ["In", 0.7483, 0.0008, 0.3548], ["Ga", 0.4996, 0.745, 0.3548], ["In", 0.7591, 0.5147, 0.3556], ["As", 0.1151, 0.125, 0.3102], ["As", 0.385, 0.375, 0.3102], ["As", 0.1151, 0.625, 0.3102], ["As", 0.385, 0.875, 0.3102], ["As", 0.6151, 0.125, 0.3102], ["As", 0.885, 0.375, 0.3102], ["As", 0.6151, 0.625, 0.3102], ["As", 0.885, 0.875, 0.3102], ["Ga", 0.0, 0.0, 0.2659], ["In", 0.25, 0.25, 0.2659], ["Ga", 0.0, 0.5, 0.2659], ["In", 0.25, 0.75, 0.2659], ["Ga", 0.5, 0.0, 0.2659], ["In", 0.75, 0.25, 0.2659], ["Ga", 0.5, 0.5, 0.2659], ["In", 0.75, 0.75, 0.2659], ["As", 0.1151, 0.375, 0.2215], ["As", 0.385, 0.125, 0.2215], ["As", 0.1151, 0.875, 0.2215], ["As", 0.385, 0.625, 0.2215], ["As", 0.6151, 0.375, 0.2215], ["As", 0.885, 0.125, 0.2215], ["As", 0.6151, 0.875, 0.2215], ["As", 0.885, 0.625, 0.2215], ["Ga", 0.0, 0.25, 0.1772], ["In", 0.25, 0.0, 0.1772], ["Ga", 0.0, 0.75, 0.1772], ["In", 0.25, 0.5, 0.1772], ["Ga", 0.5, 0.25, 0.1772], ["In", 0.75, 0.0, 0.1772], ["Ga", 0.5, 0.75, 0.1772], ["In", 0.75, 0.5, 0.1772], ["As", 0.1151, 0.125, 0.1329], ["As", 0.385, 0.375, 0.1329], ["As", 0.1151, 0.625, 0.1329], ["As", 0.385, 0.875, 0.1329], ["As", 0.6151, 0.125, 0.1329], ["As", 0.885, 0.375, 0.1329], ["As", 0.6151, 0.625, 0.1329], ["As", 0.885, 0.875, 0.1329], ["Ga", 0.9992, 0.9983, 0.0901], ["In", 0.2565, 0.2469, 0.0868], ["Ga", 0.0012, 0.502, 0.087], ["In", 0.2469, 0.7541, 0.0875], ["Ga", 0.5057, 0.998, 0.087], ["In", 0.7476, 0.2474, 0.0875], ["Ga", 0.511, 0.4909, 0.0888], ["In", 0.76, 0.7421, 0.0849], ["As", 0.1302, 0.3909, 0.0445], ["As", 0.3935, 0.1209, 0.0394], ["As", 0.1043, 0.8726, 0.0423], ["As", 0.4, 0.6272, 0.0491], ["As", 0.6115, 0.3597, 0.0373], ["As", 0.8902, 0.1232, 0.047], ["As", 0.6347, 0.8832, 0.0416], ["As", 0.8923, 0.6074, 0.0308], ["Ga", 0.018, 0.2513, 0.0086], ["In", 0.2175, 0.0312, 0.0051], ["Ga", 0.0352, 0.7289, 0.9893], ["In", 0.3009, 0.4858, 0.0021], ["Ga", 0.4742, 0.2534, 0.9857], ["In", 0.784, 0.9934, 0.9924], ["Ga", 0.5232, 0.7405, 0.0053], ["In", 0.777, 0.4276, 0.989], ["O", 0.4414, 0.3677, 0.715], ["Mg", 0.675, 0.1444, 0.7326], ["Mg", 0.7192, 0.9891, 0.8513], ["Mg", 0.9992, 0.4828, 0.7646], ["Mg", 0.7671, 0.0912, 0.5709], ["O", 0.6746, 0.2969, 0.769], ["O", 0.2054, 0.2791, 0.5171], ["O", 0.932, 0.0148, 0.954], ["Mg", 0.7424, 0.5799, 0.5943], ["O", 0.062, 0.0935, 0.476], ["Mg", 0.2123, 0.9749, 0.6923], ["O", 0.8435, 0.115, 0.7146], ["O", 0.4322, 0.8041, 0.9645], ["Mg", 0.4996, 0.3072, 0.7675], ["Mg", 0.0703, 0.8041, 0.76], ["Mg", 0.3582, 0.7872, 0.5478], ["Mg", 0.1615, 0.2746, 0.8236], ["Mg", 0.3553, 0.1351, 0.7951], ["O", 0.4113, 0.724, 0.8065], ["O", 0.605, 0.0525, 0.4712], ["O", 0.113, 0.5278, 0.4817], ["Mg", 0.7103, 0.7183, 0.8511], ["Mg", 0.5621, 0.7227, 0.7704], ["Mg", 0.7881, 0.8299, 0.6306], ["Mg", 0.2169, 0.9613, 0.846], ["O", 0.1256, 0.7314, 0.5949], ["Mg", 0.364, 0.9199, 0.9309], ["O", 0.9777, 0.3332, 0.5479], ["O", 0.5082, 0.2132, 0.9331], ["Mg", 0.0948, 0.7093, 0.5327], ["Mg", 0.5574, 0.1755, 0.5062], ["O", 0.7972, 0.5612, 0.7095], ["Mg", 0.8091, 0.6352, 0.7767], ["O", 0.3902, 0.9807, 0.8283], ["O", 0.4997, 0.2144, 0.641], ["Mg", 0.8601, 0.7952, 0.5515], ["O", 0.2189, 0.9717, 0.9455], ["Mg", 0.7966, 0.3838, 0.7333], ["O", 0.0804, 0.9376, 0.881], ["Mg", 0.2697, 0.5569, 0.4931], ["O", 0.0888, 0.0791, 0.559], ["Mg", 0.8089, 0.8769, 0.7864], ["O", 0.7658, 0.9248, 0.5799], ["Mg", 0.3351, 0.1925, 0.6546], ["Mg", 0.4434, 0.0207, 0.722], ["Mg", 0.7767, 0.7122, 0.9484], ["Mg", 0.4695, 0.8311, 0.8544], ["Mg", 0.5685, 0.9841, 0.7889], ["Mg", 0.1062, 0.1203, 0.6163], ["O", 0.7891, 0.6353, 0.8957], ["Mg", 0.6451, 0.6054, 0.6889], ["O", 0.6049, 0.4777, 0.6459], ["Mg", 0.9793, 0.0039, 0.5177], ["Mg", 0.2519, 0.6098, 0.6011], ["O", 0.6199, 0.6749, 0.967], ["O", 0.1173, 0.1631, 0.9798], ["O", 0.2632, 0.5379, 0.7286], ["O", 0.3006, 0.9512, 0.5579], ["Mg", 0.9975, 0.8268, 0.8418], ["Mg", 0.0611, 0.2462, 0.6949], ["Mg", 0.6004, 0.6948, 0.5225], ["O", 0.5996, 0.1008, 0.5576], ["O", 0.9254, 0.3213, 0.9672], ["O", 0.1782, 0.8386, 0.8047], ["O", 0.3725, 0.5468, 0.9469], ["Mg", 0.9545, 0.6271, 0.8945], ["O", 0.0898, 0.6825, 0.8669], ["O", 0.7514, 0.4653, 0.5504], ["O", 0.7701, 0.7129, 0.5075], ["Mg", 0.071, 0.804, 0.6504], ["O", 0.0112, 0.854, 0.5366], ["Mg", 0.7805, 0.4688, 0.8925], ["Mg", 0.7682, 0.0646, 0.4768], ["Mg", 0.3458, 0.3678, 0.5364], ["O", 0.3871, 0.9255, 0.4599], ["Mg", 0.496, 0.582, 0.8431], ["Mg", 0.8533, 0.5509, 0.5146], ["Mg", 0.0953, 0.4589, 0.5416], ["Mg", 0.9069, 0.3676, 0.8298], ["O", 0.9858, 0.5923, 0.5447], ["O", 0.9109, 0.8604, 0.671], ["O", 0.488, 0.4563, 0.7983], ["O", 0.8392, 0.4682, 0.7861], ["O", 0.5025, 0.1303, 0.763], ["O", 0.7185, 0.3631, 0.8523], ["Mg", 0.5272, 0.0506, 0.6475], ["Mg", 0.5755, 0.8125, 0.9289], ["Mg", 0.9926, 0.6091, 0.605], ["O", 0.9714, 0.3815, 0.7166], ["Mg", 0.5724, 0.3091, 0.8854], ["O", 0.5615, 0.5617, 0.4886], ["Mg", 0.8157, 0.3072, 0.5384], ["Mg", 0.5561, 0.3338, 0.6769], ["Mg", 0.8801, 0.0998, 0.7717], ["O", 0.8745, 0.9388, 0.4654], ["Mg", 0.8762, 0.1733, 0.9406], ["Mg", 0.4168, 0.9826, 0.5136], ["O", 0.3717, 0.4176, 0.4752], ["O", 0.2841, 0.546, 0.8288], ["O", 0.0636, 0.4027, 0.8102], ["Mg", 0.6673, 0.4492, 0.8028], ["O", 0.4347, 0.2319, 0.8434], ["Mg", 0.9869, 0.0876, 0.8523], ["O", 0.6791, 0.4395, 0.9368], ["O", 0.9859, 0.2172, 0.6415], ["O", 0.2491, 0.2168, 0.6044], ["O", 0.6426, 0.1267, 0.8674], ["O", 0.349, 0.5022, 0.6358], ["O", 0.3917, 0.1535, 0.5107], ["O", 0.9689, 0.947, 0.7671], ["O", 0.6092, 0.025, 0.6963], ["Mg", 0.1387, 0.6402, 0.7096], ["O", 0.0011, 0.183, 0.9], ["O", 0.894, 0.1989, 0.8176], ["O", 0.9535, 0.4565, 0.8847], ["O", 0.8469, 0.7045, 0.6001], ["Mg", 0.3706, 0.3864, 0.834], ["O", 0.0888, 0.0836, 0.7115], ["Mg", 0.1387, 0.8096, 0.9136], ["O", 0.7504, 0.2359, 0.6024], ["Mg", 0.7212, 0.2136, 0.8217], ["O", 0.5053, 0.9615, 0.9052], ["O", 0.5034, 0.877, 0.749], ["Mg", 0.5286, 0.7534, 0.6174], ["O", 0.7203, 0.3, 0.6858], ["O", 0.5083, 0.6223, 0.7242], ["Mg", 0.1333, 0.5015, 0.8516], ["O", 0.1467, 0.1049, 0.821], ["O", 0.3457, 0.3354, 0.9739], ["O", 0.0051, 0.6512, 0.7497], ["Mg", 0.2285, 0.3803, 0.63], ["O", 0.2187, 0.2935, 0.6824], ["O", 0.6543, 0.7566, 0.6596], ["Mg", 0.0469, 0.3367, 0.9123], ["O", 0.1555, 0.9553, 0.6328], ["Mg", 0.8292, 0.1913, 0.6621], ["O", 0.5143, 0.9198, 0.6147], ["O", 0.2689, 0.5127, 0.5497], ["Mg", 0.1319, 0.0386, 0.7666], ["Mg", 0.1331, 0.9117, 0.5741], ["Mg", 0.9785, 0.3554, 0.6056], ["Mg", 0.5708, 0.2373, 0.5894], ["Mg", 0.5465, 0.5545, 0.9288], ["O", 0.7319, 0.8757, 0.9354], ["Mg", 0.601, 0.9361, 0.5662], ["Mg", 0.8832, 0.7152, 0.7034], ["Mg", 0.9309, 0.5026, 0.6781], ["O", 0.1043, 0.4666, 0.6075], ["O", 0.4743, 0.4481, 0.8832], ["Mg", 0.3218, 0.6968, 0.9406], ["O", 0.6521, 0.6183, 0.8079], ["O", 0.363, 0.0286, 0.6683], ["Mg", 0.2568, 0.1329, 0.5508], ["O", 0.6765, 0.2926, 0.4992], ["O", 0.018, 0.6409, 0.667], ["O", 0.8752, 0.9535, 0.8575], ["O", 0.8539, 0.1276, 0.523], ["O", 0.5843, 0.6326, 0.579], ["O", 0.3023, 0.8027, 0.8891], ["Mg", 0.3707, 0.5704, 0.7747], ["O", 0.1998, 0.3676, 0.8831], ["Mg", 0.3412, 0.3999, 0.9181], ["O", 0.2902, 0.0078, 0.7503], ["Mg", 0.3416, 0.9162, 0.6178], ["Mg", 0.6129, 0.0852, 0.9265], ["O", 0.7285, 0.1334, 0.9607], ["O", 0.2903, 0.2923, 0.7847], ["O", 0.7469, 0.7791, 0.7429], ["O", 0.8788, 0.4353, 0.4696], ["O", 0.5451, 0.698, 0.8848], ["Mg", 0.4897, 0.5024, 0.6019], ["O", 0.5118, 0.8389, 0.5303], ["O", 0.9484, 0.7553, 0.9404], ["O", 0.6275, 0.8663, 0.829], ["O", 0.8678, 0.4701, 0.6256], ["Mg", 0.8886, 0.9051, 0.9149], ["Mg", 0.2479, 0.7081, 0.8397], ["O", 0.2532, 0.7265, 0.5048], ["Mg", 0.9506, 0.9883, 0.7054], ["O", 0.1661, 0.7057, 0.9605], ["Mg", 0.2785, 0.3633, 0.7312], ["Mg", 0.6084, 0.4366, 0.5239], ["Mg", 0.4734, 0.0893, 0.8664], ["O", 0.7286, 0.0413, 0.7879], ["O", 0.4994, 0.3703, 0.5624], ["O", 0.1514, 0.8143, 0.7072], ["O", 0.864, 0.7471, 0.8186], ["Mg", 0.0501, 0.2097, 0.52], ["O", 0.3634, 0.7434, 0.6048], ["Mg", 0.4021, 0.5259, 0.6925], ["Mg", 0.0828, 0.062, 0.9321], ["Mg", 0.3451, 0.8674, 0.7784], ["Mg", 0.7368, 0.3803, 0.6334], ["Mg", 0.6347, 0.8616, 0.7066]]}, "structure_after_r2scan": {"lattice_angstrom": [[11.782, 0.0, 0.0], [0.0, 11.782, 0.0], [0.0, 0.0, 33.236]], "sites_fractional": [["Ga", 0.9863, 0.0162, 0.4351], ["In", 0.2763, 0.2427, 0.4626], ["Ga", 0.0062, 0.4774, 0.4431], ["In", 0.2662, 0.7913, 0.4475], ["Ga", 0.5007, 0.9859, 0.4327], ["In", 0.7551, 0.3137, 0.445], ["Ga", 0.4738, 0.4957, 0.4466], ["In", 0.7898, 0.7742, 0.4503], ["As", 0.1239, 0.3478, 0.4036], ["As", 0.3864, 0.1361, 0.4006], ["As", 0.1105, 0.8809, 0.3998], ["As", 0.3708, 0.6331, 0.4026], ["As", 0.6, 0.3908, 0.398], ["As", 0.8633, 0.1483, 0.399], ["As", 0.6253, 0.8526, 0.3992], ["As", 0.9003, 0.6305, 0.4026], ["Ga", 0.0019, 0.2523, 0.3546], ["In", 0.2523, 0.006, 0.3563], ["Ga", 0.0027, 0.7516, 0.3544], ["In", 0.242, 0.4929, 0.3581], ["Ga", 0.4994, 0.2518, 0.3542], ["In", 0.7453, 0.998, 0.3557], ["Ga", 0.4974, 0.743, 0.355], ["In", 0.7547, 0.5106, 0.3569], ["As", 0.1151, 0.125, 0.3102], ["As", 0.385, 0.375, 0.3102], ["As", 0.1151, 0.625, 0.3102], ["As", 0.385, 0.875, 0.3102], ["As", 0.6151, 0.125, 0.3102], ["As", 0.885, 0.375, 0.3102], ["As", 0.6151, 0.625, 0.3102], ["As", 0.885, 0.875, 0.3102], ["Ga", 0.0, 0.0, 0.2659], ["In", 0.25, 0.25, 0.2659], ["Ga", 0.0, 0.5, 0.2659], ["In", 0.25, 0.75, 0.2659], ["Ga", 0.5, 0.0, 0.2659], ["In", 0.75, 0.25, 0.2659], ["Ga", 0.5, 0.5, 0.2659], ["In", 0.75, 0.75, 0.2659], ["As", 0.1151, 0.375, 0.2215], ["As", 0.385, 0.125, 0.2215], ["As", 0.1151, 0.875, 0.2215], ["As", 0.385, 0.625, 0.2215], ["As", 0.6151, 0.375, 0.2215], ["As", 0.885, 0.125, 0.2215], ["As", 0.6151, 0.875, 0.2215], ["As", 0.885, 0.625, 0.2215], ["Ga", 0.0, 0.25, 0.1772], ["In", 0.25, 0.0, 0.1772], ["Ga", 0.0, 0.75, 0.1772], ["In", 0.25, 0.5, 0.1772], ["Ga", 0.5, 0.25, 0.1772], ["In", 0.75, 0.0, 0.1772], ["Ga", 0.5, 0.75, 0.1772], ["In", 0.75, 0.5, 0.1772], ["As", 0.1151, 0.125, 0.1329], ["As", 0.385, 0.375, 0.1329], ["As", 0.1151, 0.625, 0.1329], ["As", 0.385, 0.875, 0.1329], ["As", 0.6151, 0.125, 0.1329], ["As", 0.885, 0.375, 0.1329], ["As", 0.6151, 0.625, 0.1329], ["As", 0.885, 0.875, 0.1329], ["Ga", 0.0036, 0.995, 0.0897], ["In", 0.2542, 0.2488, 0.087], ["Ga", 0.9993, 0.5024, 0.0875], ["In", 0.2446, 0.7566, 0.0868], ["Ga", 0.5057, 0.9967, 0.087], ["In", 0.7427, 0.2525, 0.0885], ["Ga", 0.5091, 0.4921, 0.0888], ["In", 0.7589, 0.7407, 0.0846], ["As", 0.125, 0.3899, 0.0445], ["As", 0.3911, 0.1212, 0.0406], ["As", 0.1065, 0.876, 0.0395], ["As", 0.3952, 0.625, 0.0493], ["As", 0.6037, 0.3595, 0.0387], ["As", 0.8911, 0.1289, 0.051], ["As", 0.6299, 0.8786, 0.0405], ["As", 0.8869, 0.6048, 0.0338], ["Ga", 0.0074, 0.2544, 0.0085], ["In", 0.2169, 0.043, 0.0015], ["Ga", 0.0219, 0.726, 0.9905], ["In", 0.2906, 0.4867, 0.0019], ["Ga", 0.4653, 0.2518, 0.9865], ["In", 0.7857, 0.0007, 0.9996], ["Ga", 0.5154, 0.7343, 0.0041], ["In", 0.7688, 0.4303, 0.9914], ["O", 0.4261, 0.3503, 0.7155], ["Mg", 0.6642, 0.1276, 0.7342], ["Mg", 0.6952, 0.9531, 0.8676], ["Mg", 0.9852, 0.4697, 0.7649], ["Mg", 0.7528, 0.0797, 0.5718], ["O", 0.6624, 0.2833, 0.7695], ["O", 0.1939, 0.2723, 0.5185], ["O", 0.9128, 0.006, 0.9541], ["Mg", 0.7314, 0.5682, 0.5951], ["O", 0.0537, 0.0861, 0.4771], ["Mg", 0.1987, 0.9636, 0.6949], ["O", 0.8329, 0.0983, 0.715], ["O", 0.4183, 0.7941, 0.9645], ["Mg", 0.4898, 0.2914, 0.7673], ["Mg", 0.0613, 0.7873, 0.7603], ["Mg", 0.3468, 0.7757, 0.5498], ["Mg", 0.1458, 0.2567, 0.8247], ["Mg", 0.3426, 0.1196, 0.7968], ["O", 0.3949, 0.713, 0.807], ["O", 0.5968, 0.0468, 0.4709], ["O", 0.1031, 0.5193, 0.4824], ["Mg", 0.6832, 0.7022, 0.8547], ["Mg", 0.5482, 0.7121, 0.772], ["Mg", 0.774, 0.8162, 0.633], ["Mg", 0.2, 0.9383, 0.8543], ["O", 0.1129, 0.7211, 0.596], ["Mg", 0.3488, 0.9087, 0.9306], ["O", 0.9634, 0.3237, 0.5487], ["O", 0.4949, 0.2089, 0.9345], ["Mg", 0.0834, 0.6997, 0.5337], ["Mg", 0.5454, 0.1663, 0.5065], ["O", 0.7823, 0.55, 0.7114], ["Mg", 0.787, 0.6229, 0.7781], ["O", 0.3777, 0.9651, 0.8306], ["O", 0.4867, 0.2011, 0.6416], ["Mg", 0.8483, 0.7854, 0.5533], ["O", 0.2247, 0.0026, 0.9404], ["Mg", 0.7812, 0.3695, 0.7349], ["O", 0.0531, 0.9066, 0.8858], ["Mg", 0.2593, 0.5494, 0.4937], ["O", 0.0776, 0.0692, 0.56], ["Mg", 0.7769, 0.8665, 0.7946], ["O", 0.7519, 0.9139, 0.5823], ["Mg", 0.3225, 0.1806, 0.6563], ["Mg", 0.4306, 0.0082, 0.724], ["Mg", 0.7707, 0.6999, 0.9406], ["Mg", 0.452, 0.8158, 0.8541], ["Mg", 0.556, 0.9752, 0.7918], ["Mg", 0.0942, 0.1094, 0.6174], ["O", 0.7724, 0.6093, 0.8922], ["Mg", 0.6298, 0.5926, 0.6908], ["O", 0.5889, 0.4643, 0.6479], ["Mg", 0.9693, 0.9944, 0.5183], ["Mg", 0.2382, 0.5978, 0.6026], ["O", 0.6151, 0.6736, 0.9659], ["O", 0.099, 0.1609, 0.9795], ["O", 0.2502, 0.5214, 0.7291], ["O", 0.2879, 0.9402, 0.5592], ["Mg", 0.979, 0.8434, 0.8343], ["Mg", 0.0454, 0.2302, 0.6973], ["Mg", 0.5896, 0.6857, 0.5239], ["O", 0.5857, 0.0892, 0.5577], ["O", 0.9103, 0.3182, 0.968], ["O", 0.1602, 0.8282, 0.8072], ["O", 0.3597, 0.5402, 0.9463], ["Mg", 0.9164, 0.6051, 0.8635], ["O", 0.0795, 0.646, 0.8646], ["O", 0.7395, 0.4578, 0.5502], ["O", 0.7597, 0.706, 0.5082], ["Mg", 0.0587, 0.7908, 0.6517], ["O", 0.9987, 0.8442, 0.5376], ["Mg", 0.7652, 0.444, 0.8944], ["Mg", 0.7581, 0.0549, 0.4782], ["Mg", 0.3337, 0.3621, 0.5376], ["O", 0.3787, 0.9201, 0.4597], ["Mg", 0.4714, 0.565, 0.8439], ["Mg", 0.8426, 0.5421, 0.5148], ["Mg", 0.0833, 0.4487, 0.5423], ["Mg", 0.8932, 0.3512, 0.8284], ["O", 0.9745, 0.5826, 0.5453], ["O", 0.8974, 0.8445, 0.6736], ["O", 0.4757, 0.4369, 0.7987], ["O", 0.8252, 0.4586, 0.7882], ["O", 0.4872, 0.1178, 0.7649], ["O", 0.6978, 0.3412, 0.8538], ["Mg", 0.5132, 0.0377, 0.6491], ["Mg", 0.5626, 0.8001, 0.9278], ["Mg", 0.9801, 0.5977, 0.6059], ["O", 0.9546, 0.3676, 0.7175], ["Mg", 0.5505, 0.2906, 0.8825], ["O", 0.5496, 0.5535, 0.4899], ["Mg", 0.8006, 0.2965, 0.5417], ["Mg", 0.5437, 0.3182, 0.6781], ["Mg", 0.8662, 0.08, 0.7724], ["O", 0.8673, 0.9333, 0.4652], ["Mg", 0.8599, 0.1674, 0.9418], ["Mg", 0.4039, 0.9719, 0.5144], ["O", 0.3617, 0.4102, 0.4757], ["O", 0.2814, 0.5304, 0.8296], ["O", 0.0531, 0.3882, 0.8096], ["Mg", 0.6514, 0.4329, 0.8051], ["O", 0.4214, 0.2161, 0.8458], ["Mg", 0.9637, 0.0862, 0.852], ["O", 0.6683, 0.4359, 0.9409], ["O", 0.9732, 0.205, 0.6425], ["O", 0.2372, 0.2052, 0.6058], ["O", 0.6276, 0.1064, 0.8698], ["O", 0.3351, 0.4875, 0.6363], ["O", 0.3788, 0.1433, 0.5105], ["O", 0.958, 0.9261, 0.7716], ["O", 0.5949, 0.0132, 0.6974], ["Mg", 0.127, 0.6245, 0.7097], ["O", 0.982, 0.1731, 0.9008], ["O", 0.8803, 0.1884, 0.8155], ["O", 0.9308, 0.4345, 0.8797], ["O", 0.8344, 0.6934, 0.6015], ["Mg", 0.3571, 0.3684, 0.8336], ["O", 0.0741, 0.0681, 0.716], ["Mg", 0.0937, 0.7556, 0.9102], ["O", 0.7363, 0.228, 0.6015], ["Mg", 0.7072, 0.1886, 0.8225], ["O", 0.4947, 0.9493, 0.9073], ["O", 0.491, 0.8664, 0.7514], ["Mg", 0.5152, 0.7419, 0.6202], ["O", 0.7084, 0.2865, 0.6866], ["O", 0.4921, 0.6054, 0.7266], ["Mg", 0.1297, 0.4841, 0.8507], ["O", 0.1275, 0.0852, 0.8261], ["O", 0.3361, 0.3326, 0.9763], ["O", 0.9943, 0.637, 0.7505], ["Mg", 0.2133, 0.3671, 0.6318], ["O", 0.2028, 0.2784, 0.6839], ["O", 0.64, 0.7452, 0.6627], ["Mg", 0.0291, 0.3288, 0.9108], ["O", 0.141, 0.9447, 0.6346], ["Mg", 0.8181, 0.1784, 0.664], ["O", 0.4993, 0.908, 0.6159], ["O", 0.2571, 0.5067, 0.5503], ["Mg", 0.1195, 0.0195, 0.7712], ["Mg", 0.1202, 0.9016, 0.5755], ["Mg", 0.9655, 0.3444, 0.6066], ["Mg", 0.5564, 0.2254, 0.5899], ["Mg", 0.5347, 0.544, 0.9287], ["O", 0.7205, 0.8492, 0.9149], ["Mg", 0.5868, 0.9246, 0.5679], ["Mg", 0.8716, 0.7012, 0.7061], ["Mg", 0.9146, 0.4899, 0.6792], ["O", 0.0919, 0.4546, 0.6079], ["O", 0.4612, 0.4338, 0.8843], ["Mg", 0.3057, 0.6897, 0.9399], ["O", 0.6338, 0.6044, 0.8094], ["O", 0.3489, 0.0167, 0.6703], ["Mg", 0.2452, 0.1233, 0.552], ["O", 0.6663, 0.2832, 0.4996], ["O", 0.005, 0.6266, 0.668], ["O", 0.856, 0.953, 0.8524], ["O", 0.8418, 0.1157, 0.5243], ["O", 0.5729, 0.6235, 0.5809], ["O", 0.2808, 0.7931, 0.8888], ["Mg", 0.3655, 0.5548, 0.773], ["O", 0.1859, 0.3534, 0.884], ["Mg", 0.3282, 0.3887, 0.9188], ["O", 0.2768, 0.9949, 0.7527], ["Mg", 0.3268, 0.9041, 0.6197], ["Mg", 0.5949, 0.0806, 0.9298], ["O", 0.714, 0.1231, 0.9636], ["O", 0.2745, 0.274, 0.7866], ["O", 0.7303, 0.767, 0.7476], ["O", 0.8694, 0.4321, 0.4684], ["O", 0.5236, 0.6838, 0.8851], ["Mg", 0.4774, 0.4918, 0.6031], ["O", 0.4992, 0.8289, 0.5309], ["O", 0.9344, 0.7522, 0.9436], ["O", 0.6167, 0.8514, 0.8292], ["O", 0.853, 0.4585, 0.6264], ["Mg", 0.8873, 0.8945, 0.9123], ["Mg", 0.2335, 0.692, 0.8387], ["O", 0.2433, 0.7189, 0.5053], ["Mg", 0.9387, 0.9719, 0.7073], ["O", 0.1523, 0.6934, 0.9619], ["Mg", 0.2635, 0.3467, 0.7329], ["Mg", 0.5972, 0.4266, 0.5241], ["Mg", 0.4576, 0.0731, 0.8684], ["O", 0.7111, 0.0325, 0.7847], ["O", 0.4879, 0.3601, 0.5629], ["O", 0.1412, 0.8, 0.7081], ["O", 0.8552, 0.7265, 0.8235], ["Mg", 0.0385, 0.2012, 0.5215], ["O", 0.3505, 0.7307, 0.6067], ["Mg", 0.3888, 0.5086, 0.6926], ["Mg", 0.0673, 0.0535, 0.9325], ["Mg", 0.3324, 0.8576, 0.7806], ["Mg", 0.7225, 0.3683, 0.635], ["Mg", 0.624, 0.8521, 0.7098]]}, "definitions": "The barrier for holes is the channel's valence edge less the insulator's, and that for electrons is the insulator's conduction edge less the channel's. By our own rule, the glass's valence edge passes over one filled level for every 20 anions, which in oxides usually puts it 0.2 to 0.7 eV under the highest, and with nitrogen can put it further. Its conduction edge passes over up to as many empty levels that are spread over fewer than ten atoms.", "run_times": ["r²SCAN and HSE06 on the channel's crystal in our DFT code (8 atoms): 279 s on 16 vCPUs (AMD EPYC).", "melt, quench and vibrations of the glass with PET-MAD, 6 runs (132 atoms): 2,167 to 2,276 s each on 4 vCPUs (AMD EPYC).", "r²SCAN relaxation of the glass in our DFT code, 6 runs (132 atoms): 111 to 925 s each on 16 vCPUs (AMD EPYC, Intel Xeon).", "levels of the glass in our DFT code, once with HSE06 and twice with dielectric-dependent PBE0, 6 runs (132 atoms): 323 to 548 s each on 16 vCPUs (AMD EPYC).", "melt and quench of the insulator on the channel with PET-MAD, 10 runs (282 atoms): 1,409 to 3,086 s each on 16 vCPUs (AMD EPYC).", "r²SCAN relaxation of the stack in our DFT code, 10 runs (282 atoms): 256 to 547 s each on 16 vCPUs (AMD EPYC, Intel Xeon)."]}